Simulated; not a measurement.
{"formula": "U2Fe3Ge", "space_group": "P6_3/mmc", "property": "optical response and colour of a metal", "method": {"name": "r²SCAN", "program": "dft", "known_error": "In our tests on 21 metals, its reflectance near 633 nm missed the measured one by 4 percentage points in the median, but by 19 to 28 in copper, TiN and AuAl₂, and in an earlier test by 38 in VN."}, "notes": ["The spectrum is that of independent particles, without local fields or spin–orbit coupling. The free electrons' damping isn't calculated, but taken as 0.1 eV. The transitions between bands are smeared by 0.1 eV, and their lifetimes, which would smooth peaks and dips, are left out.", "A reflectance is a flat surface's at normal incidence, and the colour is that of its mirror reflection in daylight. They and ε are means over polarisations. The film is free-standing and has that mean ε, and the sunlight is AM1.5G. The sphere is far smaller than the wavelength, and a value for a range is a mean over photon energy.", "These are the figures of the magnetic order that is given, and can change much with that order. The plasma energy and colour can be far off if the moments are false. Correlation, which makes the electrons of a narrow f band heavier, is left out, so the real plasma energies are probably lower. r²SCAN misplaces the f levels of uranium, so the transitions from or to them are unreliable.", "The lowest plasmon is taken as the first energy at which ε₁ rises through zero with an ε₂ under 2, or under 5 if that zero is sharp. The strongest peak of energy loss can lie far higher. Over 8 eV ε₁ often grazes zero, so the plasmon can be many eV wide, and another zero could have counted. Its energy hasn't been tested against measurement.", "The remaining notes are on the crystal's structure and ground state.", "r²SCAN puts the magnetic metals Cr, Fe and Co too low in energy beside many of their compounds, so one that has been made can seem unstable, most of all where that element is among its competing phases.", "A partly filled 5f shell has several states in r²SCAN, and a calculation can end in one that is up to 0.1 eV per atom above the lowest, with another gap and another ranking of the magnetic orders. In our tests, r²SCAN's volumes for metals with moments on uranium ran from 4% too small to 7% too large.", "DFT can miss strong correlation in the 5f bands of uranium, so the real states at the Fermi level may be quite different.", "r²SCAN can give a metal moments that are too large, or that the real one lacks, and can choose the wrong order."], "caution": "The crystal's structure or ground state is in some doubt; see the notes after the results.", "values": {"unscreened_plasma_energy_of_free_electrons_eV": 2.41, "least_unscreened_plasma_energy_over_polarisations_eV": 2.16, "polarisation_of_plasmon_and_onset": "along c", "lowest_plasmon_eV": 16.5, "interband_onset_eV": null, "reflectance_percent": {"450 nm": 55, "550 nm": 57, "633 nm": 61, "650 nm": 62}, "permittivity_at_633_nm": {"ε1": -2.8, "ε2": 30}, "interband_ε2": {"0.5 eV": 69, "0.75 eV": 51, "1 eV": 48, "1.25 eV": 51, "1.5 eV": 42, "2 eV": 28, "3 eV": 19, "5 eV": 12}, "plasmonic_quality_−ε1/ε2_at_633_nm": 0.1, "colour_CIELAB": {"L*": 81, "a*": 1, "b*": 3, "C*": 3}, "sunlight_absorbed_by_an_opaque_piece_percent": 39, "daylight_through_a_10_nm_film_percent": 17, "width_of_hyperbolic_range_eV": 0.0, "absorption_of_a_small_sphere_in_water_um2_per_um3": {"400 to 700 nm": 11, "700 to 1350 nm": 3.1}, "mean_interband_ε2_from_800_to_2500_nm": 51}, "structure": {"cell": {"a": 5.193, "c": 8.04}, "sites": [["U", "4f", "1/3", "2/3", 0.0836], ["Fe", "6h", 0.8282, 0.6564, 0.25], ["Ge", "2a", 0, 0, 0]], "relaxed_in": "r²SCAN", "starting_structure": "a calculated one from the Materials Project"}, "ground_state": {"method": "r²SCAN", "program": "dft", "energy_above_hull_meV_per_atom": 11, "magnetic_order": "ferrimagnetic"}, "notes_on_the_results": {"notes": ["The free electrons' plasma energy is 2.41 eV (2.2 across c and 2.8 along c). The plasmon is given for light polarised along c, where the crystal conducts best. That polarisation's ε₁ first rises through zero at 0.49 eV, but with an ε₂ of 65 that is too damped to count as a plasmon. The lowest zero that is sharp, or has little loss, is the plasmon at 16.50 eV.", "For light polarised along c, the ε₂ of the transitions between bands is already over 1 at 0.3 eV, the lowest energy that is looked at, so no onset is given. A clear window, in which it stays under 1 just above the plasmon, is looked for only where the plasmon lies under 5 eV.", "At 633 nm, depending on the polarisation, it reflects 63% across c and 59% along c, a contrast of 3 points by the unrounded values.", "The absorption of a small sphere of it in water has no strong, clear peak between 0.5 and 5 eV, but rises to 46 μm² per μm³ by 5 eV. The sphere's plasmon needs ε₁ near −3.5 and a small ε₂.", "From 2.66 eV to 3.49 eV, ε₁ is negative for one polarisation and positive for another, and that is the widest of several such stretches. But to count as hyperbolic it has to be larger in size than ε₂ in both, and no such range is 0.05 eV wide. Within that stretch it comes nearest at 2.85 eV, where ε is −2.7 + 20i across c and 2.6 + 19i along c.", "The remaining notes are on the crystal's structure and ground state.", "The ground state's moments on uranium are the spins alone, without the orbital moments that spin–orbit coupling brings. The real moments on uranium, and their order, may be quite different, and in many such metals they vanish."]}, "run_times": {"this_property": ["r²SCAN single point with independent-particle optics (12 atoms, 600 k-points, 135 empty bands, spin-polarised): 51 min on 16 vCPUs (AMD EPYC)."]}}